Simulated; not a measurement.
{"formula": "BaSr3O4", "space_group": "Cmmm", "property": "surface energy and band edges", "of": {"face": "(1 3 0)", "termination": "half a plane of BaSr, with O at 0.75 Å beneath it as cut"}, "method": {"name": "r²SCAN on a slab, with HSE06 for the band edges that are marked so", "program": "dft", "known_error": "In our tests on ten faces, ionisation energies were on average 0.4 eV off in HSE06 and 0.8 in r²SCAN, and up to 1.1 and 1.7 too low (MgO), and seven faces' affinities 0.3 and 0.4 eV off on average, and up to 0.9 and 1.2; the surface energy is untested."}, "notes": ["The cut leaves half of one plane on each side, and a face that ends in a whole plane can have very different values.", "The cut breaks 15.3 Sr–O (2.58 to 2.63 Å) and 6.5 Ba–O (2.68 to 2.69 Å) bonds per nm², for the two new faces together.", "The slab is bare and stoichiometric. A learned potential (PET-OMat) chose its cut and starting positions, from which r²SCAN relaxed it, with its middle held. A reconstruction may have been missed.", "The remaining notes are on the crystal's structure and ground state.", "The gap in r²SCAN is typically 20 to 30% too narrow, by our tests."], "caution": "The crystal's structure or ground state is in some doubt; see the notes after the results.", "structure": {"cell": {"a": 7.45, "b": 10.521, "c": 3.715}, "sites": [["Ba", "2a", 0, 0, 0], ["Sr", "2b", 0.5, 0, 0], ["Sr", "4f", 0.25, 0.25, 0.5], ["O", "4h", 0.261, 0, 0.5], ["O", "4i", 0, 0.255, 0]], "relaxed_in": "r²SCAN", "starting_structure": "a calculated one from the Alexandria database", "slab": {"atoms": 96, "thickness_A": 19.0, "surface_cell": {"a": 7.43, "b": 12.35, "gamma": 90.0}}}, "values": {"surface_energy_J_per_m2": 0.89, "ionisation_energy_eV": 2.82, "electron_affinity_eV": -0.35, "ionisation_energy_hse06_eV": 3.42, "electron_affinity_hse06_eV": -0.74, "tensile_surface_stress_averaged_over_directions_N_per_m": 0.6, "outer_atoms_move_out_from_slab_middle_A": {"Ba": -0.03, "Sr": 0.0}}, "ground_state": {"method": "r²SCAN", "program": "dft", "energy_above_hull_meV_per_atom": 26, "magnetic_order": "none"}, "notes_on_the_results": {"notes": ["The slab's lowest empty level lies 0.9 eV below the crystal's conduction band. It isn't counted as a state of the face, since it is bound by under 0.7 eV, if at all, and so probably spreads into the vacuum.", "The remaining notes are on the crystal's structure and ground state.", "Learned potentials relaxed some other structures of this formula and put them higher, and DFT didn't calculate them, so one may still be lower."]}, "run_times": {"this_property": ["The learned potential PET-OMat, first guess at the structure, which DFT may not use (8 atoms): 8 s on 4 vCPUs (AMD EPYC).", "The learned potential PET-OMat, screening and relaxations of candidate slabs, 3 runs (at most 128 atoms): from 28 s (1 face) to 2.0 min (13 faces) on 16 vCPUs, summing to 3.4 min.", "r²SCAN relaxation in a fixed cell, 6 runs (cell with vacuum): from 12 s (24 atoms, 15 k-points, 4 steps) to 69 s (96 atoms, 6 k-points, 5 steps) on 16 vCPUs (AMD EPYC), summing to 3.0 min.", "r²SCAN single point, 10 runs: from 6 s (8 atoms, 90 k-points) to 43 s (32 atoms, 18 k-points, cell with vacuum) on 4 vCPUs (AMD EPYC), summing to 3.9 min.", "r²SCAN single point, 3 runs (cell with vacuum): from 15 s (48 atoms, 9 k-points) to 49 s (96 atoms, 6 k-points) on 16 vCPUs (AMD EPYC), summing to 91 s.", "r²SCAN single point with band energies, 3 runs (cell with vacuum): from 29 s (48 atoms, 9 k-points, bands at 13 k-points) to 2.4 min (96 atoms, 6 k-points, bands at 14 k-points) on 16 vCPUs (AMD EPYC), summing to 3.3 min.", "r²SCAN single point with band energies, 2 runs (8 atoms, bands at 1 k-point): 5 s (54 k-points) and 7 s (45 k-points) on 4 vCPUs (AMD EPYC).", "HSE06 single point with band energies (8 atoms, 45 k-points, bands at 3 k-points): 8 s on 16 vCPUs (AMD EPYC).", "HSE06 single point, 3 runs (cell with vacuum): from 27 s (32 atoms, 4 k-points) to 52 s (64 atoms, 2 k-points) on 16 vCPUs (AMD EPYC), summing to 1.9 min.", "Together these used 3.8 vCPU-hours.", "These runs were for 3 cuts of its faces together."]}}